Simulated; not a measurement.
{"formula": "SrZrN2", "space_group": "R-3m", "property": "Bader charges", "method": {"name": "r²SCAN, with Bader's analysis of the density", "program": "our DFT code", "known_error": "In our tests on over 100 crystals, our DFT code's and VASP's mean charges of an element differed by 0.01 e in the median, and by about 0.3 e at most, in perchlorates, where our DFT code's match a calculation with all the electrons."}, "notes": ["A Bader charge is not an oxidation state: in a salt it's usually smaller, and in an alloy it also counts how the atoms share the space.", "Our own script averages the atoms' charges, and gives any maximum of the density on a bond between two like atoms of a non-metal or metalloid to those atoms."], "structure": {"cell": {"a": 3.373, "c": 17.751}, "sites": [["Sr", "3a", 0, 0, 0], ["Zr", "3b", 0, 0, 0.5], ["N", "6c", 0, 0, 0.2335]], "relaxed_in": "r²SCAN", "starting_structure": "a calculated one from the Materials Project"}, "values": {"mean_charges_e": {"Sr": 1.41, "Zr": 2.32, "N": -1.86}, "mean_basin_volumes_Å3": {"Sr": 16.1, "Zr": 11.3, "N": 15.5}}, "ground_state": {"method": "r²SCAN", "program": "our DFT code", "energy_above_hull_meV_per_atom": 0, "magnetic_order": "none"}, "notes_on_the_results": {"notes": ["The remaining notes are on the crystal's structure and ground state.", "At its size, the gap in r²SCAN is typically 20 to 40% too narrow, by our tests, and can be under half the real one."]}, "run_times": {"this_property": ["Our DFT code, r²SCAN single point with Bader charges (4 atoms, 784 k-points): 5 s on 4 vCPUs (AMD EPYC)."]}}